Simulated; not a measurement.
{"formula": "SrLaCuS3", "space_group": "Pnma", "property": "relaxed structure and formation energy", "method": {"name": "r²SCAN", "program": "dft", "known_error": "On compounds other than oxides and halides in our tests, it missed measured formation enthalpies by 0.06 eV per atom and volumes by 1.6% on average. Its competing phases and elements may have used any of our builds. Put on one zero, their energies agreed within 0.13 meV per atom in nine of ten, but about one magnetic run in fifty ended in another state."}, "notes": ["A learned potential took the relaxation's first steps, and DFT finished it. No distortion of lower symmetry was looked for, except any that an order of spins or orbitals brings, so the crystal may be unstable against one.", "The hull is built from a list of measured and predicted phases of these elements, in the same method. Most of those were relaxed by a learned potential and then loosely by DFT, which in a few left the potential's cell as it was.", "In our tests the cohesive energies of 22 transition metals missed by 0.4 eV per atom on average, and a compound carries its elements' errors in proportion.", "A label such as S1 counts that element's sites, in the structure's order.", "The relaxed crystal is itself among the listed phases, one from the Materials Project.", "r²SCAN puts Cu's and Ag's filled d levels too high, so such a compound's gap is typically 0.6 to 1.1 eV too narrow, and can close."], "caution": "Some of these results are doubtful; see the notes after them.", "values": {"formation_energy_eV_per_atom": -1.98, "energy_above_hull_meV_per_atom": 0, "cohesive_energy_eV_per_atom": 5.06, "band_gap_eV": 1.35, "gap_is_direct": true, "least_direct_gap_eV": 1.35, "density_g_per_cm3": 4.77, "volume_Å3_per_atom": 22.4, "magnetic_order": "none", "dimensions_of_bonding": 3, "is_polar": false, "nearest_neighbours_Å": {"Cu–S": 2.31, "La–S": 2.9, "Sr–S": 3.03}, "neighbours": {"Sr": "7 S at 3.03 to 3.16 Å [1 more S at 3.79 Å]", "La": "7 S at 2.90 to 3.04 Å", "Cu": "4 S (1 at 2.31 and 3 at 2.35 Å) [CuS₄ tetrahedron, angles 104 to 122°]", "S1": "1 Cu at 2.35 Å, 3 La (2 at 2.90 and 1 at 3.04 Å) and 2 Sr at 3.16 Å", "S2": "2 Cu at 2.35 Å (122° apart), 2 La at 2.98 and 2.99 Å and 2 Sr at 3.04 Å", "S3": "1 Cu at 2.31 Å, 2 La at 2.94 Å and 3 Sr (1 at 3.03 and 2 at 3.05 Å)"}, "shortest_distances_of_other_pairs_Å": {"Sr–Cu": 3.36, "La–Cu": 3.56}, "lowest_mixture_of_other_formulas": [{"formula": "LaCuS2", "space_group": "Pnma", "share_of_atoms": 0.667, "formation_energy_eV_per_atom": -1.706, "structure_is_from": "our own calculations"}, {"formula": "SrS", "space_group": "Fm-3m", "share_of_atoms": 0.333, "formation_energy_eV_per_atom": -2.464, "structure_is_from": "the Materials Project"}], "energy_above_that_mixture_meV_per_atom": -21}, "measured": ["Measured on SrLaCuS3 (alloy, Pnma): band gap 1.86 eV (diffuse reflectance)."], "structure": {"cell": {"a": 11.231, "b": 4.118, "c": 11.628}, "sites": [["Sr", "4c", 0.1804, 0.25, 0.0088], ["La", "4c", 0.0114, 0.25, 0.6826], ["Cu", "4c", 0.2549, 0.25, 0.2893], ["S", "4c", 0.1173, 0.25, 0.4415], ["S", "4c", 0.2768, 0.25, 0.6967], ["S", "4c", 0.4476, 0.25, 0.3592]], "relaxed_in": "r²SCAN", "before_relaxation": {"source": "a calculated one from the Materials Project", "space_group": "Pnma", "cell": {"a": 11.231, "b": 4.137, "c": 11.653}, "sites": [["Sr", "4c", 0.1813, 0.25, 0.0077], ["La", "4c", 0.0103, 0.25, 0.6831], ["Cu", "4c", 0.2552, 0.25, 0.2884], ["S", "4c", 0.1162, 0.25, 0.4413], ["S", "4c", 0.2764, 0.25, 0.6957], ["S", "4c", 0.4492, 0.25, 0.3588]]}}, "notes_on_the_results": {"notes": ["Through its 7 S, Sr shares faces with 2 Sr, edges with 2 Sr, 6 La and 3 Cu, and corners with 4 La and 3 Cu. Through its 7 S, La shares edges with 6 Sr, 4 La and 4 Cu, and corners with 4 Sr, 2 La and 1 Cu. Through its 4 S, Cu shares edges with 3 Sr and 4 La, and corners with 3 Sr, 1 La and 2 Cu (Cu–S–Cu 122°).", "The formation energy is relative to fcc Sr (ferromagnetic in r²SCAN, unlike the real metal; the moments lower that metal by about 8 meV per Sr atom), double hcp La, fcc Cu and orthorhombic S₈.", "Learned potentials relaxed some other structures of this formula and put them higher, and DFT didn't calculate them, so one may still be lower. The nearest is in space group Cmcm, and is estimated to lie about 30 meV per atom higher.", "No moments survive from a start with parallel spins.", "The band gap is direct, at Γ."]}, "run_times": {"relaxation_and_ground_state": ["The learned potential PET-MAD, first guess at the structure, which DFT may not use (24 atoms): 15 s on 4 vCPUs (Intel Xeon).", "r²SCAN single point (24 atoms, 20 k-points, spin-polarised): 31 s on 4 vCPUs (AMD EPYC).", "r²SCAN single point (24 atoms, 84 k-points): 13 s on 16 vCPUs (AMD EPYC).", "r²SCAN relaxation (24 atoms, 20 k-points, 5 steps): 19 s on 16 vCPUs (AMD EPYC).", "r²SCAN single point with band energies (24 atoms, 20 k-points, bands at 46 k-points): 20 s on 16 vCPUs (AMD EPYC).", "r²SCAN single point with band energies (24 atoms, 20 k-points, bands at 4 k-points): 23 s on 4 vCPUs (AMD EPYC).", "Together these used 18 vCPU-minutes."]}}